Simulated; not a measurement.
{"formula": "AcInPuO6", "space_group": "P-31c", "property": "orbital make-up of the electronic states", "method": {"name": "r²SCAN+U (U = 1 eV on Pu), with Löwdin's projections of the states", "program": "dft", "known_error": "We haven't tested it with a U on an f shell, and without a U another choice of orbitals often changes a share by 10 to 60% of itself, and typically moves a centre by 0.1 eV, or by 0.3 for an early metal's d and 0.7 for a metal's p."}, "notes": ["The DFT code projects the states on free atoms' orbitals, made orthogonal by Löwdin's method, and our own script averages over energy, so counts and shares are approximate.", "A shell's centre is the mean energy of the middle 80% of its filled states, over all its element's atoms, and its marks are the means around their 10% and 90% points. Its count includes its share of the bonds, so a formally empty shell has one too.", "What a shell has below the lowest energy that is counted, as in the 2s bands of N, O and F, is left out, so its count can be short.", "Energies are from the valence-band top, and states are counted down to −12 eV, or −17 for In 5s. A shell may have gaps between its marks, so its centre is a mean and needn't be a level. Weight in a distant band can pull a mark far out, and the centre too.", "The U lowers the filled states of the shell that it acts on and raises the empty ones, so these figures depend on its size.", "In reality the 5f states of Pu are much changed by spin–orbit coupling and by correlation, which are left out, so their figures are only a rough guide.", "The shares of the highest filled and the lowest empty state are means over any states that are degenerate with them. Those within 0.3 eV can differ, since a flatter band nearby can outweigh that state.", "The rest of the states lies in shells that aren't named, such as most elements' outer s, or in no orbital, as between the atoms. Most metals' empty p shells aren't projected on, so their neighbours' counts and shares take in part of that weight.", "The d shells of Ac and Pu are wide enough to take in part of the neighbours' states, so their weight in the filled states can be too high.", "The f shell of Ac is empty in the free atom, so its count is mixed in from other states, and its weight in the filled states depends much on the projection.", "These states are calculated without spin–orbit coupling, which would split In 5p.", "The remaining notes are on the crystal's structure and ground state.", "With spin–orbit coupling a gap in r²SCAN+U is usually too narrow, so it needn't be nearer the real one than the gap without.", "r²SCAN+U can choose the wrong magnetic order, or give one to a crystal that really has none."], "caution": "The crystal's structure or ground state is in some doubt; see the notes after the results.", "structure": {"cell": {"a": 5.557, "c": 10.826}, "sites": [["In", "2c", "1/3", "2/3", 0.25], ["Ac", "2b", 0, 0, 0], ["Pu", "2d", "2/3", "1/3", 0.25], ["O", "12i", 0.0147, 0.3695, 0.6424]], "relaxed_in": "r²SCAN+U (U = 1 eV on Pu)", "starting_structure": "a calculated one from the Alexandria database"}, "values": {"filled_shells": {"In 5s": {"electrons_per_atom": 0.5, "centre_eV": -5.47, "lower_mark_eV": -9.3, "upper_mark_eV": -3.5}, "In 5p": {"electrons_per_atom": 0.7, "centre_eV": -3.48, "lower_mark_eV": -4.2, "upper_mark_eV": -1.8}, "Ac 6d": {"electrons_per_atom": 0.9, "centre_eV": -2.85, "lower_mark_eV": -4.2, "upper_mark_eV": -1.3}, "Ac 5f": {"electrons_per_atom": 0.4, "centre_eV": -2.2, "lower_mark_eV": -4.1, "upper_mark_eV": -1.0}, "Pu 6d": {"electrons_per_atom": 1.6, "centre_eV": -3.6, "lower_mark_eV": -5.1, "upper_mark_eV": -2.3}, "Pu 5f": {"electrons_per_atom": 4.7, "centre_eV": -1.94, "lower_mark_eV": -3.3, "upper_mark_eV": -0.4}, "O 2p": {"electrons_per_atom": 4.6, "centre_eV": -2.36, "lower_mark_eV": -4.1, "upper_mark_eV": -1.0}}, "shares_within_0.3_eV_of_the_valence_band_top_percent": {"Pu 5f": 57, "O 2p": 36, "In 5s": 2, "Ac 6d": 1, "Ac 5f": 1, "In 5p": 1, "the rest": 3}, "shares_within_0.3_eV_of_the_conduction_band_bottom_percent": {"Pu 5f": 78, "O 2p": 17, "Ac 6d": 1, "In 5s": 1, "the rest": 2}, "shares_of_the_highest_filled_state_percent": {"Pu 5f": 54, "O 2p": 40, "Ac 5f": 2, "In 5p": 1, "In 5s": 1, "the rest": 3}, "shares_of_the_lowest_empty_state_percent": {"Pu 5f": 79, "O 2p": 14, "In 5s": 2, "In 5p": 1, "Ac 5f": 1, "the rest": 3}, "other_spins_edge_below_the_valence_band_top_eV": 0.66, "other_spins_edge_above_the_conduction_band_bottom_eV": 0.76, "top_and_bottom_have_opposite_spins": false}, "ground_state": {"method": "r²SCAN+U", "program": "dft", "energy_above_hull_meV_per_atom": 108, "magnetic_order": "ferromagnetic", "kind_of_order_is_decided_in_this_method": false}, "notes_on_the_results": {"notes": ["The remaining notes are on the crystal's structure and ground state.", "The ground state's moments on plutonium are the spins alone, without the orbital moments that spin–orbit coupling brings. The real moments on plutonium, and their order, may be quite different, or they may vanish.", "The magnetic order is undecided, since the lowest states are too close to rank with confidence.", "The electrons with a U may settle in several states, and this is the lowest that a search found in this cell."]}, "run_times": {"this_property": ["r²SCAN+U single point with density of states (18 atoms, 75 k-points, 720-point k-mesh for the density of states, spin-polarised): 64 s on 16 vCPUs (Intel Xeon)."]}}